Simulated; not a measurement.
{"material": "amorphous SiO₂/largely crystalline HfO₂ with an oxide layer of 50% Ho and 50% W", "family": "dipole layers between amorphous silica and largely crystalline hafnia", "design": {"dopant": "W", "codopant": "Ho", "share": 50}, "added_cations_1e14_per_cm2": {"Ho": 3.63, "W": 3.63}, "method": "Learned potentials made this structure. NEP89 quenched the two films, and PET-MAD relaxed them, and then, with every mass set to 25 u, melted the middle of the stack at 5000 K, held it at 3200 K for 4.5 ps, cooled it to 1400 K in 9 ps and then to 100 K, and relaxed it. r²SCAN in our DFT code at 500 eV (PAW, Γ point, dipole correction) then relaxed it for up to 12 steps, towards 0.12 eV/Å. Atoms tagged 0 stayed where the potentials put them, and those tagged 2 moved as one body. The undoped stacks' and crystalline oxides' values were calculated beforehand in our DFT code, with the same PAW files. A threshold shift is the vacuum step of a blank, which is the same stack with a layer of HfO₂, less this stack's. The learned potential is poor for open 4f shells, so it melted Y in place of Ho, and only the DFT relaxation tells the two apart. There Ho is trivalent, with its 4f electrons held in the core, so their levels are left out of the gap.", "check_against_measurements": "This method missed its check: for six elements, differences between mean shifts were 0.32 V off, where 0.25 was allowed and predicting no change gives 0.44. That supports a large change's direction, and not its size. The other quantities are unchecked. No measured shift was compared for Ho. No measured shift was compared for W.", "limits": "There is no silicon channel, gate metal or fixed charge, and the layer was put at the interface by hand. The potentials have no explicit long-range electrostatics. PET-MAD's energies favour large dipoles more than r²SCAN's do, so it probably exaggerates differences between layers. The slab's free faces can set its gap. The melt's height is fixed by an assumed volume for each oxide, which the added thickness mostly repeats.", "note": "This is one small glass. Its step scatters from glass to glass by 0.6 to 1.2 V, depending on the layer, so only the mean of many is a prediction. A state's shares are as our DFT code divides it among the atoms, and another division would give other shares.", "caution": "Some of these results are doubtful; see the notes after them.", "zero_of_the_shifts": "The blank only adds HfO₂ to HfO₂, which should shift nothing, yet its vacuum step lies 0.26 ± 0.05 V from that of the stack with no layer, for an unknown cause. So the zero of these shifts is unsure by about that much, and those from the blank were mostly more negative than the measured ones. This layer's mean shift is negative from the blank and positive from the stack with no layer, so the calculation doesn't show which way it moves a threshold.", "threshold_shift_of_all_cells_V": {"mean": -0.226, "standard_error": 0.082, "cells": 126, "mean_from_the_stack_with_no_layer": 0.037}, "r2SCAN": {"vacuum_step_hafnia_less_silica_eV": -1.828, "slab_gap_eV": 2.061, "highest_filled_state_shares": {"O": 0.94, "Si": 0.02, "Hf": 0.03, "W": 0.0, "Ho": 0.01}, "lowest_empty_state_shares": {"O": 0.38, "Si": 0.0, "Hf": 0.03, "W": 0.58, "Ho": 0.01}, "threshold_shift_V": -0.175, "largest_force_left_eV_per_angstrom": 0.088, "dopants": {"Ho": {"effective_coordination_number": 5.24, "oxygen_bond_angstrom": 2.261, "share_of_its_oxygens_on_Si": 0.5, "share_of_its_oxygens_on_Hf": 0.25}, "W": {"effective_coordination_number": 4.71, "oxygen_bond_angstrom": 1.854, "share_of_its_oxygens_on_Si": 0.05, "share_of_its_oxygens_on_Hf": 0.58}}, "Si_O_Si_bridges": 43, "oxygens_on_one_Si": 11, "O_O_bonds": 0}, "structure_from_the_learned_potentials": {"cell_angstrom": [10.5, 10.5, 31.0], "elements": "O O Si O Si Si Si O O O O Si O O O O O O O Si O Si O Si O Si Si O O Si O Si O O O O O Si O O Si O Si Si O O Si O O O O Si Si O O O Si O Si O O O O O O O O Si O Si Si O Hf O O Hf O Hf O O Hf O Hf O O O O O Hf Hf O O Hf O O O O Hf O O Hf O O O O O O O Hf Hf O O O O Hf O Hf O Hf Hf O O Hf Hf Hf O O Hf O O Hf O Hf O O O O Hf O Hf O O O O W O W O O O O O O W O O Ho W O O O O Ho O Ho O O O Ho O", "tags": "01110001101101101001010101101101101111000100010111111011000110001001110122111111122221211221121121211211112212212122222112221121222221112211212111111111111111111111111111", "positions_angstrom": [[1.367, 3.552, 9.393], [0.749, 4.697, 11.636], [6.726, 5.119, 9.916], [4.764, 4.031, 12.346], [2.68, 0.043, 7.598], [1.785, 3.06, 7.897], [7.221, 2.867, 6.282], [3.228, 6.624, 15.512], [8.837, 8.968, 11.236], [1.906, 1.447, 7.83], [6.314, 9.721, 11.604], [4.064, 8.3, 12.771], [5.672, 4.278, 8.985], [6.736, 1.018, 13.363], [2.664, 8.434, 13.718], [3.459, 10.0, 8.944], [5.372, 8.125, 13.73], [0.466, 3.497, 6.972], [2.461, 7.602, 8.924], [6.532, 1.282, 17.523], [6.526, 1.433, 5.881], [1.944, 7.304, 14.693], [8.234, 2.994, 7.634], [7.696, 10.021, 10.843], [9.153, 5.465, 6.904], [4.404, 5.45, 11.602], [8.134, 1.645, 12.689], [6.089, 9.77, 7.115], [8.11, 1.075, 11.165], [5.519, 0.356, 12.414], [8.081, 5.749, 9.222], [10.451, 8.833, 11.169], [1.266, 0.562, 14.443], [5.876, 3.805, 6.495], [4.156, 2.062, 13.94], [0.301, 7.289, 11.497], [5.654, 6.052, 10.745], [1.954, 4.02, 10.828], [10.291, 7.312, 8.217], [7.688, 7.738, 7.692], [4.943, 3.433, 7.805], [9.577, 1.346, 13.288], [8.811, 6.591, 8.025], [9.366, 3.856, 6.752], [3.839, 0.305, 6.45], [3.799, 8.376, 11.11], [5.399, 0.698, 6.847], [2.548, 2.775, 11.709], [9.186, 5.615, 12.811], [6.7, 5.396, 13.593], [3.158, 5.099, 10.615], [0.222, 5.983, 12.457], [7.833, 4.762, 12.652], [5.242, 8.067, 8.905], [7.466, 4.356, 11.124], [7.885, 1.166, 18.482], [3.756, 8.474, 9.476], [8.5, 3.417, 5.362], [6.584, 8.789, 8.282], [4.923, 1.567, 11.51], [1.124, 6.225, 13.777], [1.533, 9.385, 7.301], [3.312, 3.668, 7.595], [7.314, 9.8, 9.331], [4.225, 10.092, 13.012], [0.505, 9.265, 9.694], [5.182, 1.82, 8.037], [0.009, 0.022, 13.632], [7.925, 3.187, 13.161], [4.002, 2.583, 12.413], [1.046, 8.33, 8.48], [0.545, 9.846, 12.255], [8.405, 9.662, 24.103], [4.907, 0.597, 25.631], [8.428, 6.932, 21.664], [1.338, 5.503, 19.77], [1.24, 9.461, 21.998], [8.336, 5.579, 20.106], [8.306, 4.238, 21.921], [4.928, 9.402, 21.996], [10.178, 8.03, 21.406], [10.152, 5.529, 23.822], [1.4, 4.41, 24.107], [3.155, 0.274, 23.819], [3.153, 5.521, 23.812], [10.394, 1.346, 20.511], [10.155, 0.279, 23.811], [8.255, 4.247, 15.606], [3.461, 8.11, 21.497], [6.654, 6.997, 25.204], [1.402, 0.596, 25.632], [8.493, 8.896, 17.389], [4.897, 4.012, 18.875], [1.4, 3.038, 25.582], [6.918, 9.525, 19.918], [10.146, 4.423, 20.178], [4.899, 3.039, 25.585], [5.25, 6.361, 14.756], [3.152, 2.995, 23.625], [7.13, 7.049, 19.442], [6.64, 8.113, 21.373], [8.402, 5.849, 25.638], [10.062, 6.819, 19.596], [4.331, 5.585, 17.922], [1.374, 3.927, 21.933], [2.699, 9.397, 19.937], [10.153, 8.252, 23.625], [6.653, 8.25, 23.621], [6.497, 3.061, 21.489], [10.154, 6.999, 25.21], [4.904, 5.848, 25.627], [4.848, 4.163, 22.118], [10.155, 3.003, 23.624], [8.577, 9.465, 21.896], [3.155, 6.994, 25.2], [3.154, 8.247, 23.616], [10.155, 1.746, 25.205], [6.655, 0.278, 23.814], [6.655, 1.744, 25.209], [6.609, 8.516, 18.028], [8.058, 1.765, 21.319], [8.405, 0.596, 25.631], [1.404, 9.661, 24.103], [3.154, 1.744, 25.21], [9.985, 3.018, 21.548], [4.892, 2.352, 20.443], [8.403, 8.291, 25.577], [3.255, 3.083, 21.506], [4.903, 8.289, 25.575], [8.406, 3.038, 25.579], [4.903, 4.406, 24.106], [6.655, 5.525, 23.815], [8.404, 4.413, 24.109], [2.057, 6.886, 18.322], [4.619, 8.088, 18.849], [2.348, 1.231, 21.575], [1.406, 8.289, 25.576], [4.905, 9.66, 24.103], [4.972, 6.941, 21.345], [8.552, 0.207, 20.168], [1.406, 5.848, 25.633], [3.298, 8.97, 16.707], [6.649, 2.999, 23.628], [0.903, 3.714, 17.98], [1.21, 1.931, 17.448], [5.52, 2.53, 17.739], [1.516, 0.14, 20.434], [5.074, 4.607, 15.578], [8.442, 4.396, 18.282], [7.171, 1.568, 16.043], [2.602, 1.885, 16.42], [0.406, 0.251, 17.396], [9.49, 9.683, 14.538], [9.466, 4.254, 16.857], [5.599, 7.42, 16.549], [3.979, 6.454, 12.796], [8.989, 0.313, 16.229], [3.723, 7.386, 17.471], [10.372, 9.473, 19.872], [0.993, 8.052, 15.714], [5.871, 10.314, 17.459], [6.54, 4.405, 19.978], [3.17, 0.07, 14.956], [2.016, 1.389, 19.05], [6.18, 3.135, 14.782], [3.04, 4.278, 19.86], [10.202, 5.861, 16.77], [1.625, 6.888, 21.218], [0.047, 8.005, 17.576], [10.086, 2.435, 16.405]]}, "structure_after_r2SCAN": {"cell_angstrom": [10.5, 10.5, 31.0], "elements": "O O Si O Si Si Si O O O O Si O O O O O O O Si O Si O Si O Si Si O O Si O Si O O O O O Si O O Si O Si Si O O Si O O O O Si Si O O O Si O Si O O O O O O O O Si O Si Si O Hf O O Hf O Hf O O Hf O Hf O O O O O Hf Hf O O Hf O O O O Hf O O Hf O O O O O O O Hf Hf O O O O Hf O Hf O Hf Hf O O Hf Hf Hf O O Hf O O Hf O Hf O O O O Hf O Hf O O O O W O W O O O O O O W O O Ho W O O O O Ho O Ho O O O Ho O", "tags": "01110001101101101001010101101101101111000100010111111011000110001001110122111111122221211221121121211211112212212122222112221121222221112211212111111111111111111111111111", "positions_angstrom": [[1.367, 3.552, 9.393], [0.709, 4.648, 11.61], [6.73, 5.111, 9.918], [4.762, 3.985, 12.352], [2.68, 0.043, 7.598], [1.785, 3.06, 7.897], [7.221, 2.867, 6.282], [3.187, 6.56, 15.505], [8.801, 8.846, 11.18], [1.906, 1.447, 7.83], [6.316, 9.692, 11.616], [4.058, 8.258, 12.776], [5.672, 4.278, 8.985], [6.68, 1.006, 13.36], [2.644, 8.382, 13.72], [3.459, 10.0, 8.944], [5.366, 8.102, 13.753], [0.466, 3.497, 6.972], [2.461, 7.602, 8.924], [6.345, 1.312, 17.532], [6.526, 1.433, 5.881], [1.918, 7.224, 14.665], [8.234, 2.994, 7.634], [7.701, 9.962, 10.848], [9.153, 5.465, 6.904], [4.41, 5.416, 11.616], [8.116, 1.579, 12.737], [6.089, 9.77, 7.115], [8.188, 0.985, 11.228], [5.486, 0.319, 12.402], [8.081, 5.749, 9.222], [10.422, 8.782, 11.144], [1.172, 0.36, 14.515], [5.876, 3.805, 6.495], [4.115, 2.027, 13.928], [0.315, 7.247, 11.459], [5.656, 6.028, 10.763], [1.944, 4.003, 10.827], [10.291, 7.312, 8.217], [7.688, 7.738, 7.692], [4.943, 3.433, 7.805], [9.416, 1.143, 13.541], [8.811, 6.591, 8.025], [9.366, 3.856, 6.752], [3.839, 0.305, 6.45], [3.799, 8.348, 11.111], [5.399, 0.698, 6.847], [2.528, 2.754, 11.705], [9.171, 5.609, 12.8], [6.685, 5.322, 13.603], [3.151, 5.081, 10.643], [0.208, 5.944, 12.421], [7.834, 4.727, 12.651], [5.242, 8.067, 8.905], [7.463, 4.33, 11.12], [7.726, 1.17, 18.454], [3.756, 8.474, 9.476], [8.5, 3.417, 5.362], [6.584, 8.789, 8.282], [4.891, 1.526, 11.493], [1.145, 6.147, 13.717], [1.533, 9.385, 7.301], [3.312, 3.668, 7.595], [7.314, 9.8, 9.331], [4.197, 10.049, 12.998], [0.505, 9.265, 9.694], [5.182, 1.82, 8.037], [-0.09, -0.186, 13.714], [7.983, 3.144, 13.137], [3.977, 2.545, 12.402], [1.046, 8.33, 8.48], [0.436, 9.799, 12.268], [8.159, 9.804, 24.175], [4.661, 0.74, 25.702], [8.202, 7.053, 21.695], [1.118, 5.714, 19.903], [0.98, 9.614, 22.08], [8.12, 5.673, 20.113], [8.081, 4.391, 21.962], [4.709, 9.546, 22.069], [9.919, 8.182, 21.462], [9.907, 5.672, 23.894], [1.155, 4.553, 24.179], [2.909, 0.416, 23.891], [2.908, 5.664, 23.884], [10.167, 1.428, 20.774], [9.909, 0.422, 23.883], [8.136, 4.158, 15.653], [3.246, 8.256, 21.598], [6.409, 7.14, 25.276], [1.157, 0.738, 25.704], [8.241, 8.796, 17.273], [4.666, 4.047, 18.896], [1.154, 3.18, 25.654], [6.738, 9.594, 19.947], [9.974, 4.526, 20.182], [4.654, 3.182, 25.657], [5.214, 6.347, 14.815], [2.907, 3.138, 23.697], [6.917, 7.123, 19.482], [6.429, 8.238, 21.428], [8.156, 5.992, 25.71], [9.851, 6.954, 19.638], [4.1, 5.622, 17.929], [1.131, 4.116, 22.024], [2.507, 9.459, 20.059], [9.908, 8.395, 23.697], [6.408, 8.393, 23.693], [6.251, 3.236, 21.545], [9.909, 7.142, 25.282], [4.658, 5.991, 25.699], [4.606, 4.342, 22.186], [9.909, 3.146, 23.696], [8.325, 9.605, 21.971], [2.909, 7.137, 25.272], [2.908, 8.39, 23.688], [9.91, 1.888, 25.277], [6.41, 0.421, 23.886], [6.409, 1.886, 25.281], [6.413, 8.537, 18.047], [7.774, 1.93, 21.304], [8.159, 0.739, 25.703], [1.158, 9.804, 24.175], [2.909, 1.887, 25.282], [9.76, 3.177, 21.607], [4.646, 2.522, 20.524], [8.158, 8.434, 25.649], [3.012, 3.271, 21.568], [4.658, 8.432, 25.646], [8.16, 3.18, 25.651], [4.658, 4.549, 24.178], [6.409, 5.668, 23.887], [8.159, 4.556, 24.181], [1.843, 6.964, 18.363], [4.399, 8.137, 18.83], [2.22, 1.39, 21.468], [1.16, 8.432, 25.648], [4.66, 9.803, 24.175], [4.752, 7.096, 21.376], [8.324, 0.348, 20.225], [1.16, 5.991, 25.705], [3.162, 8.96, 16.627], [6.403, 3.142, 23.7], [0.506, 3.36, 17.884], [0.832, 1.644, 17.176], [5.335, 2.52, 17.872], [1.287, 0.22, 20.476], [5.108, 4.6, 15.648], [8.225, 4.362, 18.338], [6.907, 1.593, 16.027], [2.388, 1.704, 16.383], [0.044, -0.037, 17.177], [9.403, 9.388, 14.546], [9.305, 4.135, 16.954], [5.463, 7.418, 16.589], [3.989, 6.421, 12.811], [8.614, 0.145, 16.05], [3.519, 7.399, 17.479], [10.12, 9.608, 19.918], [0.912, 7.862, 15.7], [5.705, 10.332, 17.448], [6.296, 4.528, 20.002], [3.146, 0.025, 14.933], [1.491, 1.139, 18.891], [6.144, 3.165, 14.691], [2.759, 4.389, 19.88], [10.056, 5.739, 16.896], [1.373, 7.052, 21.341], [-0.176, 7.991, 17.454], [9.768, 2.22, 16.22]]}, "notes_on_the_results": {"known_limit": "Where our DFT code holds a lanthanide's 4f shell in the core, it uses pslibrary's PAW files with an added f projector. That projector was set by agreement with VASP, so a repeat in VASP isn't wholly independent. "}, "run_times": ["melt and quench of 2 cells with the learned potential PET-MAD, 64 runs (170 atoms): 2,266 to 6,085 s each on 4 vCPUs (AMD EPYC, Intel Xeon).", "r²SCAN relaxation in our DFT code, 127 runs (170 atoms): 151 to 2,371 s each on 16 vCPUs (AMD EPYC, Intel Xeon).", "HSE06 single point in our DFT code, 4 runs (170 atoms): 523 to 592 s each on 16 vCPUs (AMD EPYC)."]}